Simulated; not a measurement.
{"formula": "La4Mg3Al", "space_group": "R-3m", "property": "Bader charges", "method": {"name": "r²SCAN, with Bader's analysis of the density", "program": "our DFT code", "known_error": "In our tests on over 100 crystals, our DFT code's and VASP's mean charges of an element differed by 0.01 e in the median, and by about 0.3 e at most, in perchlorates, where our DFT code's match a calculation with all the electrons."}, "notes": ["Sites are numbered by element in the order of the structure's list, and are given only where an element's atoms differ by 0.05 e or more.", "A Bader charge is not an oxidation state: in a salt it's usually smaller, and in an alloy it also counts how the atoms share the space.", "Our own script averages the atoms' charges, and gives any maximum of the density on a bond between two like atoms of a non-metal or metalloid to those atoms.", "Electrons between the atoms, as in an electride, count as an atom's unless the density has a maximum there."], "structure": {"cell": {"a": 5.552, "c": 27.278}, "sites": [["La", "6c", 0, 0, 0.1285], ["La", "6c", 0, 0, 0.3787], ["Mg", "3a", 0, 0, 0], ["Mg", "6c", 0, 0, 0.2533], ["Al", "3b", 0, 0, 0.5]], "relaxed_in": "r²SCAN", "starting_structure": "a calculated one from the Alexandria database"}, "values": {"mean_charges_e": {"La": 0.77, "Mg": -0.46, "Al": -1.73}, "charges_of_unlike_sites_e": {"La1": 0.87, "La2": 0.68, "Mg1": -0.52, "Mg2": -0.42}, "mean_basin_volumes_Å3": {"La": 30.6, "Mg": 27.6, "Al": 37.8}}, "ground_state": {"method": "r²SCAN", "program": "our DFT code", "energy_above_hull_meV_per_atom": 17, "magnetic_order": "none"}, "run_times": {"this_property": ["Our DFT code, r²SCAN single point with Bader charges (8 atoms, 392 k-points): 15 s on 4 vCPUs (AMD EPYC)."]}}